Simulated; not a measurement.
{"formula": "Cs2TcO4", "space_group": "Pnma", "property": "relaxed structure and formation energy", "method": {"name": "r²SCAN", "program": "dft", "known_error": "On oxides and halides in our tests, it missed measured formation enthalpies by 0.07 eV per atom and volumes by 1% on average. Its competing phases and elements may have used any of our builds. Put on one zero, their energies agreed within 0.13 meV per atom in nine of ten, but about one magnetic run in fifty ended in another state."}, "notes": ["A learned potential took the relaxation's first steps, and DFT finished it. No distortion of lower symmetry was looked for, except any that an order of spins or orbitals brings, so the crystal may be unstable against one.", "The hull is built from a list of measured and predicted phases of these elements, in the same method. Most of those were relaxed by a learned potential and then loosely by DFT, which in a few left the potential's cell as it was.", "In our tests the cohesive energies of 22 transition metals missed by 0.4 eV per atom on average, and a compound carries its elements' errors in proportion.", "The density takes Tc's mass number as 98.", "A label such as Cs1 counts that element's sites, in the structure's order.", "The formation energy is relative to bcc Cs, hcp Tc and O₂ molecules.", "Our list of phases has no other structure of this formula, so none was compared.", "Technetium has no stable isotope, so this crystal is radioactive.", "r²SCAN can choose the wrong magnetic order, or give one to a crystal that really has none."], "caution": "Some of these results are doubtful; see the notes after them.", "values": {"formation_energy_eV_per_atom": -1.865, "energy_above_hull_meV_per_atom": 0, "cohesive_energy_eV_per_atom": 4.58, "band_gap_eV": 0.54, "gap_is_direct": false, "least_direct_gap_eV": 0.56, "density_g_per_cm3": 4.45, "volume_Å3_per_atom": 22.78, "magnetic_order": "antiferromagnetic", "kind_of_order_is_decided_in_this_method": false, "net_moment_μB_per_formula_unit": 0.0, "dimensions_of_bonding": 3, "is_polar": false, "nearest_neighbours_Å": {"Tc–O": 1.76, "Cs–O": 3.03}, "neighbours": {"Cs1": "9 O at 3.08 to 3.48 Å", "Cs2": "11 O at 3.03 to 3.84 Å and 4 Tc (1 at 3.77 and 3 at 3.88 Å)", "Tc": "4 O (1 at 1.76 and 3 at 1.77 Å) [TcO₄ tetrahedron, angles 105 to 119°]", "O1": "1 Tc at 1.77 Å and 5 Cs at 3.09 to 3.57 Å", "O2": "1 Tc at 1.76 Å and 5 Cs (1 at 3.03 and 4 at 3.47 to 3.84 Å)", "O3": "1 Tc at 1.77 Å and 5 Cs (3 at 3.08 to 3.17 and 2 at 3.57 to 3.63 Å)"}, "lowest_mixture_of_other_formulas": [{"formula": "Cs3Tc2O8", "space_group": "R-3m", "share_of_atoms": 0.619, "formation_energy_eV_per_atom": -1.882, "structure_is_from": "Alexandria"}, {"formula": "Cs3TcO4", "space_group": "Pnma", "share_of_atoms": 0.381, "formation_energy_eV_per_atom": -1.746, "structure_is_by_analogy": true}], "energy_above_that_mixture_meV_per_atom": -35}, "structure": {"cell": {"a": 8.553, "b": 6.485, "c": 11.499}, "sites": [["Cs", "4c", 0.0072, 0.25, 0.2048], ["Cs", "4c", 0.3345, 0.25, 0.9128], ["Tc", "4c", 0.2755, 0.25, 0.5786], ["O", "4c", 0.1987, 0.25, 0.4353], ["O", "4c", 0.4801, 0.25, 0.5973], ["O", "8d", 0.2067, 0.0181, 0.6412]], "relaxed_in": "r²SCAN", "before_relaxation": {"source": "a guess, made by putting other elements into another crystal's structure, and relaxing or resizing it with learned potentials", "space_group": "Pnma", "cell": {"a": 8.594, "b": 6.537, "c": 11.601}, "sites": [["Cs", "4c", 0.0083, 0.25, 0.2035], ["Cs", "4c", 0.326, 0.25, 0.9155], ["Tc", "4c", 0.2698, 0.25, 0.5812], ["O", "4c", 0.2002, 0.25, 0.4377], ["O", "4c", 0.4738, 0.25, 0.5835], ["O", "8d", 0.1984, 0.0288, 0.6503]]}}, "notes_on_the_results": {"notes": ["The lowest orders that were compared lie within 1 meV per magnetic atom of each other, so in this method the crystal would order only below about 10 K, if at all, unless other pairs of spins couple more strongly.", "The magnetic order is undecided, since the lowest states are too close to rank with confidence.", "The band gap is indirect, from a point near k = (0.5, 0.44, 0) to the zone-boundary point k = (0, 0.5, 0). The least direct gap lies at the zone-boundary point k = (0, 0.5, 0). Here k is in the reciprocal axes of the conventional cell.", "Without a U, the gap in r²SCAN of a compound with moments on an open d shell can be several times too narrow."]}, "run_times": {"relaxation_and_ground_state": ["The learned potential PET-MAD, first guess at the structure, which DFT may not use (28 atoms): 14 s on 4 vCPUs (Intel Xeon).", "r²SCAN single point, 2 runs (28 atoms): 17 s (36 k-points, light settings) and 68 s (18 k-points, spin-polarised) on 4 vCPUs (Intel Xeon).", "r²SCAN single point, 15 runs (spin-polarised): from 12 s (28 atoms, 36 k-points, light settings) to 48 s (28 atoms, 72 k-points) on 16 vCPUs (Intel Xeon), summing to 5.9 min.", "r²SCAN relaxation (28 atoms, 36 k-points, spin-polarised, 7 steps): 42 s on 16 vCPUs (Intel Xeon).", "r²SCAN single point with band energies, 3 runs (28 atoms, 72 k-points, spin-polarised): from 49 s (bands at 14 k-points) to 1.7 min (bands at 73 k-points) on 16 vCPUs (Intel Xeon), summing to 3.3 min.", "Together these used 2.7 vCPU-hours."]}}